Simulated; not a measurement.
{"formula": "SrPd2GaAl", "space_group": "P4/nmm", "property": "optical response and colour of a metal", "method": {"name": "r²SCAN", "program": "dft", "known_error": "In our tests on 21 metals, its reflectance near 633 nm missed the measured one by 4 percentage points in the median, but by 19 to 28 in copper, TiN and AuAl₂, and in an earlier test by 38 in VN."}, "notes": ["The spectrum is that of independent particles, without local fields or spin–orbit coupling. The free electrons' damping isn't calculated, but taken as 0.1 eV. The transitions between bands are smeared by 0.1 eV, and their lifetimes, which would smooth peaks and dips, are left out.", "A reflectance is a flat surface's at normal incidence, and the colour is that of its mirror reflection in daylight. They and ε are means over polarisations. The film is free-standing and has that mean ε, and the sunlight is AM1.5G. The sphere is far smaller than the wavelength, and a value for a range is a mean over photon energy.", "The lowest plasmon is taken as the first energy at which ε₁ rises through zero with an ε₂ under 2, or under 5 if that zero is sharp. The strongest peak of energy loss can lie far higher. Over 8 eV ε₁ often grazes zero, so the plasmon can be many eV wide, and another zero could have counted. Its energy hasn't been tested against measurement."], "values": {"unscreened_plasma_energy_of_free_electrons_eV": 5.01, "least_unscreened_plasma_energy_over_polarisations_eV": 3.16, "polarisation_of_plasmon_and_onset": "across c", "lowest_plasmon_eV": 11.79, "interband_onset_eV": null, "reflectance_percent": {"450 nm": 66, "550 nm": 70, "633 nm": 74, "650 nm": 75}, "permittivity_at_633_nm": {"ε1": -13, "ε2": 9.8}, "interband_ε2": {"0.5 eV": 90, "0.75 eV": 62, "1 eV": 39, "1.25 eV": 27, "1.5 eV": 19, "2 eV": 9.3, "3 eV": 3.6, "5 eV": 4.2}, "plasmonic_quality_−ε1/ε2_at_633_nm": 1.3, "colour_CIELAB": {"L*": 87, "a*": -1, "b*": 5, "C*": 5}, "sunlight_absorbed_by_an_opaque_piece_percent": 26, "daylight_through_a_10_nm_film_percent": 39, "width_of_hyperbolic_range_eV": 0.0, "absorption_of_a_small_sphere_in_water_um2_per_um3": {"400 to 700 nm": 37, "700 to 1350 nm": 3.3}, "mean_interband_ε2_from_800_to_2500_nm": 45}, "structure": {"origin_choice": 2, "cell": {"a": 4.505, "c": 9.855}, "sites": [["Sr", "2c", 0.25, 0.25, 0.2483], ["Pd", "2a", 0.75, 0.25, 0], ["Pd", "2c", 0.25, 0.25, 0.6267], ["Ga", "2b", 0.75, 0.25, 0.5], ["Al", "2c", 0.25, 0.25, 0.8835]], "relaxed_in": "r²SCAN", "starting_structure": "a calculated one from the Open Quantum Materials Database"}, "ground_state": {"method": "r²SCAN", "program": "dft", "energy_above_hull_meV_per_atom": 43, "magnetic_order": "none"}, "notes_on_the_results": {"notes": ["The free electrons' plasma energy is 5.01 eV (5.7 across c and 3.2 along c). The plasmon is given for light polarised across c, where the crystal conducts best. That polarisation's ε₁ first rises through zero at 4.62 eV, but with an ε₂ of 3.8 that is too damped to count as a plasmon. With such a loss a zero counts only if its width is under a fifth of its energy, and this one's width is 2.97 eV. The lowest zero that is sharp, or has little loss, is the plasmon at 11.79 eV.", "Up to 8 eV, the mean ε₂ of the transitions between bands has a local peak of 5.1 at 3.7 eV. For light polarised across c, the ε₂ of the transitions between bands is already over 1 at 0.3 eV, the lowest energy that is looked at, so no onset is given. A clear window, in which it stays under 1 just above the plasmon, is looked for only where the plasmon lies under 5 eV.", "Between 0.5 and 5 eV, a small sphere of it in water absorbs with its most prominent peak at 2.92 eV, where its cross-section for each volume is 86 μm² per μm³ and ε is −3.7 + 3.5i for the polarisation that absorbs most. The sphere's plasmon needs ε₁ near −3.5 and a small ε₂.", "From 3.93 eV to 5.02 eV, ε₁ is negative for one polarisation and positive for another, and that is the widest of several such stretches. But to count as hyperbolic it has to be larger in size than ε₂ in both, and no such range is 0.05 eV wide. Within that stretch it comes nearest at 4.92 eV, where ε is 0.47 + 4.1i across c and −0.47 + 4.2i along c."]}, "run_times": {"this_property": ["r²SCAN single point with independent-particle optics (10 atoms, 294 k-points, 147-point k-mesh for the optics, 154 bands, k·p interpolation between the k-points): 99 s on 4 vCPUs (AMD EPYC)."]}}